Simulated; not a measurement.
{"formula": "Pd4Au3Sb", "space_group": "I4/mmm", "property": "band gap", "method": {"name": "HSE06, without phonons or spin–orbit coupling, but for the values that name the coupling", "program": "dft", "known_error": "In our tests HSE06 closed several narrow gaps, of up to 0.3 eV, and an optical one of 0.75 eV. A zero can also be false where the real crystal has a lower symmetry."}, "caution": "The crystal's structure or ground state is in some doubt; see the notes after the results.", "values": {"band_gap_eV": 0.0, "band_gap_with_spin_orbit_eV": 0.0}, "structure": {"cell": {"a": 4.752, "c": 11.788}, "sites": [["Pd", "8g", 0, 0.5, 0.1218], ["Au", "2a", 0, 0, 0], ["Au", "4e", 0, 0, 0.2465], ["Sb", "2b", 0, 0, 0.5]], "relaxed_in": "r²SCAN", "starting_structure": "a calculated one from the Alexandria database"}, "ground_state": {"method": "r²SCAN", "program": "dft", "energy_above_hull_meV_per_atom": 40, "band_gap_eV": 0.0, "band_gap_with_spin_orbit_eV": 0.0, "magnetic_order": "none"}, "notes_on_the_results": {"notes": ["When HSE06 is made self-consistent with spin–orbit coupling, there is still no gap.", "The remaining notes are on the crystal's structure and ground state.", "The crystal's relaxation moved far from the starting structure."]}, "run_times": {"this_property": ["HSE06 single point with band energies (8 atoms, 147 k-points, bands at 8 k-points): 29 s on 16 vCPUs (AMD EPYC).", "r²SCAN+SOC single point with band energies (8 atoms, 200 k-points, with a search for the band edges over many further k-points): 14 s on 16 vCPUs (AMD EPYC).", "HSE06+SOC single point with band energies (8 atoms, 147 k-points, bands at 4 k-points): 2.1 min on 32 vCPUs (Intel Xeon).", "Together these used 79 vCPU-minutes."]}}